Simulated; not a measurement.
{"formula": "LiAgGa2Se4", "space_group": "I-4", "property": "spin–orbit splittings at the band edges", "method": {"name": "r²SCAN with spin–orbit coupling", "program": "dft", "known_error": "In our tests on 11 semiconductors with no atom heavier than tellurium, r²SCAN's split-off energies were typically 5% under the measured ones (in Carrier and Wei, arXiv:cond-mat/0403409), while its gaps are usually too narrow, and its spin splittings have had only one test against measurement (Sakano et al., arXiv:1205.3005)."}, "notes": ["The bands, and so the gap, were made self-consistent with spin–orbit coupling, with no atom moved.", "Coordinates of k are in the reciprocal axes of the conventional cell.", "The remaining notes are on the crystal's structure and ground state.", "r²SCAN puts Cu's and Ag's filled d levels too high, so such a compound's gap is typically 0.6 to 1.1 eV too narrow, and can close."], "structure": {"cell": {"a": 5.95, "c": 10.901}, "sites": [["Li", "2a", 0, 0, 0], ["Ag", "2c", 0, 0.5, 0.25], ["Ga", "2b", 0, 0, 0.5], ["Ga", "2d", 0, 0.5, 0.75], ["Se", "8g", 0.2237, 0.2567, 0.6212]], "relaxed_in": "r²SCAN", "starting_structure": "a calculated one, made by putting other elements into a structure from the Materials Project or the Crystallography Open Database and relaxing it with the learned potential PET-OMat"}, "values": {"r²SCAN_gap_without_the_coupling_eV": 1.78, "r²SCAN_gap_with_the_coupling_eV": 1.72, "valence_top_at": "near k = (0.02, 0, 0)", "conduction_bottom_at": "Γ", "valence_split_off_energy_eV": 0.26, "valence_spin_splitting_meV": 11, "valence_spin_splitting_coefficient_α_eV_Å": 0.24, "conduction_spin_splitting_meV": 0, "conduction_spin_splitting_coefficient_α_eV_Å": "under 0.05"}, "measured": ["Measured on Li0.5Ag0.5GaSe2 (alloy, I-42d): band gap 2.2 eV."], "ground_state": {"method": "r²SCAN", "program": "dft", "energy_above_hull_meV_per_atom": 0, "magnetic_order": "none"}, "notes_on_the_results": {"notes": ["Without the coupling, the valence edge at Γ has three levels within 130 meV. With it, the second pair of levels there lies 101 meV lower than the first, and the third 329 meV lower. That fits one threefold level which the crystal field has split, with a split-off energy of 261 meV, though the levels' orbitals weren't examined.", "Without the coupling, the conduction edge isn't a threefold level that lies clear of the other bands, so it gets no split-off energy.", "Spins at the valence edge: the band's two branches lie 11 meV apart. The edge lies 0.022 Å⁻¹ from Γ, where time reversal makes them meet, and 2.3 meV higher than the band there. Near Γ they part by 2αk, with a linear coefficient α of 0.24 eV Å across [0 0 1] and next to nothing along it. The spins turn the opposite way to k as k goes round the point, in Dresselhaus's pattern. Their component along any one axis makes up at most 50% of their squared length, with each direction of k weighted by its splitting squared. Rashba's pattern makes up 0% of the spins' squared length, with the same weights.", "Spins at the conduction edge: the band's two branches lie within 1 meV of each other. Near Γ they have no splitting that is linear in k, or one with a coefficient under 0.05 eV Å. The fit gives about 0.027, which is too small to be resolved here."]}, "run_times": {"this_property": ["r²SCAN+SOC single point with band energies (8 atoms, 4×4×4 k-mesh, with a search for the band edges over many further k-points): 30 s on 16 vCPUs (Intel Xeon)."]}}